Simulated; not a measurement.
{"series": "SiClF*, on the clean faces of conductors", "what_changes": "the face", "about": "These values are gathered from the members' own records, and the series may have further members that aren't given here. A pair of members is compared in the methods that have both. The methods disagree on it if two put it in opposite orders, each by more than any stated margin, and it's otherwise too close to tell if one is within that margin. Signs are counted likewise. A percentage is null where the mean size is within the margin. Agreement between methods doesn't show that they're right.", "quantities": [{"quantity": "the energy of HF(g) + SiH4(g) + HCl(g) → SiClF* + 3 H2(g), in eV", "methods_and_checks": ["Plane-wave PAW DFT. rev-vdW-DF2 made the structures and vibrations, from starts that learned potentials proposed, and r²SCAN+rVV10, optB88-vdW and RPBE are single points on those structures. optB88-vdW is close kin to rev-vdW-DF2, so their agreement shows little, and RPBE has no dispersion, so it binds large fragments too weakly. A star marks what is adsorbed. Each fragment is alone in its cell on a clean face, where a film that grows is crowded and rough. Energies are electronic, with no zero-point energy unless they say so. Against 9 binding energies of H, O and small molecules on Ru, Rh and Ir, derived from measurements, the mean absolute error was 0.33 eV (29% of the mean size) in rev-vdW-DF2, 0.49 (43%) in r²SCAN+rVV10, 0.33 (29%) in optB88-vdW and 0.29 (25%) in RPBE. In rev-vdW-DF2, all of them were too strong. RPBE's error is mostly that of NH₃ and two alkanes, which it binds too weakly or not at all. In rev-vdW-DF2, 7 differences between them of over 0.2 eV (0.61 on average) were 25% off, and 100% had the right sign. So rev-vdW-DF2 missed our pass mark (0.2 eV and 25%, with differences under 50% off and 85% right in sign). Trends between faces are barely tested. No measured case had a halogen, a precursor or a large ligand, or was on Mo or a compound."], "members": [{"member": "C49-TiSi₂(021)", "rev-vdW-DF2": -2.69, "r²SCAN+rVV10": -2.88, "optB88-vdW": -2.71, "RPBE": -2.02}, {"member": "C54-TiSi₂(111)", "rev-vdW-DF2": -2.45, "r²SCAN+rVV10": -2.49, "optB88-vdW": -2.47, "RPBE": -1.71}, {"member": "C54-TiSi₂(131)", "note": "In DFT 2 of its 3 starts didn't stay whole, and the lowest of those became SiF* + Cl*, so this minimum may be a high and short-lived one, whose energy is no guide to how strongly the face binds it.", "rev-vdW-DF2": -3.56, "r²SCAN+rVV10": -3.78, "optB88-vdW": -3.56, "RPBE": -2.67}, {"member": "CoSi(100)", "rev-vdW-DF2": -2.88, "r²SCAN+rVV10": -3.12, "optB88-vdW": -2.83, "RPBE": -1.98}, {"member": "CoSi₂(110)", "rev-vdW-DF2": -2.69, "r²SCAN+rVV10": -2.92, "optB88-vdW": -2.73, "RPBE": -2.01}, {"member": "CoSi₂(111)", "rev-vdW-DF2": -2.76, "r²SCAN+rVV10": -3.03, "optB88-vdW": -2.78, "RPBE": -2.08}, {"member": "CsCl-type RuSi(110)", "rev-vdW-DF2": -3.07, "r²SCAN+rVV10": -3.18, "optB88-vdW": -3.08, "RPBE": -2.31}, {"member": "HfSi(210)", "rev-vdW-DF2": -2.93, "r²SCAN+rVV10": -2.98, "optB88-vdW": -2.97, "RPBE": -2.1}, {"member": "IrSi(011)", "rev-vdW-DF2": -3.57, "r²SCAN+rVV10": -3.87, "optB88-vdW": -3.58, "RPBE": -2.78}, {"member": "MnP-type RhSi(011)", "rev-vdW-DF2": -3.23, "r²SCAN+rVV10": -3.4, "optB88-vdW": -3.26, "RPBE": -2.4}, {"member": "Mo₃Si(110)", "rev-vdW-DF2": -2.86, "r²SCAN+rVV10": -2.91, "optB88-vdW": -2.88, "RPBE": -2.05}, {"member": "Mo₅Si₃(110)", "rev-vdW-DF2": -3.02, "r²SCAN+rVV10": -3.11, "optB88-vdW": -3.09, "RPBE": -2.26}, {"member": "NbSi₂(10-12)", "rev-vdW-DF2": -2.55, "r²SCAN+rVV10": -2.61, "optB88-vdW": -2.59, "RPBE": -1.88}, {"member": "NiSi(010)", "rev-vdW-DF2": -3.13, "r²SCAN+rVV10": -3.43, "optB88-vdW": -3.16, "RPBE": -2.32}, {"member": "NiSi(111)", "note": "In DFT 1 of its 5 starts didn't stay whole, and the lowest of those became SiF* + Cl*, so this minimum may be a high and short-lived one, whose energy is no guide to how strongly the face binds it.", "rev-vdW-DF2": -2.88, "r²SCAN+rVV10": -3.05, "optB88-vdW": -2.95, "RPBE": -2.22}, {"member": "NiSi₂(111)", "rev-vdW-DF2": -2.23, "r²SCAN+rVV10": -2.27, "optB88-vdW": -2.32, "RPBE": -1.61}, {"member": "PtSi(011)", "rev-vdW-DF2": -2.65, "r²SCAN+rVV10": -2.74, "optB88-vdW": -2.71, "RPBE": -1.9}, {"member": "TaSi₂(10-12)", "rev-vdW-DF2": -2.5, "r²SCAN+rVV10": -2.58, "optB88-vdW": -2.54, "RPBE": -1.82}, {"member": "Ti₅Si₃(0001)", "note": "It has no spin in r²SCAN+rVV10, which would make the slab a stronger magnet. Its energy includes rev-vdW-DF2's change with spin less the clean slab's, of -0.01 eV. It had the program's warning on its electronic state: unconfirmed state.", "rev-vdW-DF2": -3.77, "r²SCAN+rVV10": -3.85, "optB88-vdW": -3.8, "RPBE": -2.74}, {"member": "ZrSi₂(021)", "rev-vdW-DF2": -2.87, "r²SCAN+rVV10": -3.06, "optB88-vdW": -2.89, "RPBE": -2.21}, {"member": "hexagonal MoSi₂(10-11)", "note": "In DFT 1 of its 5 starts didn't stay whole, and the lowest of those became SiF* + Cl*, so this minimum may be a high and short-lived one, whose energy is no guide to how strongly the face binds it.", "rev-vdW-DF2": -2.92, "r²SCAN+rVV10": -3.05, "optB88-vdW": -2.96, "RPBE": -2.13}, {"member": "tetragonal MoSi₂(110)", "rev-vdW-DF2": -2.99, "r²SCAN+rVV10": -3.13, "optB88-vdW": -3.0, "RPBE": -2.14}, {"member": "tetragonal MoSi₂(112)", "rev-vdW-DF2": -2.6, "r²SCAN+rVV10": -2.74, "optB88-vdW": -2.65, "RPBE": -1.86}, {"member": "tetragonal WSi₂(112)", "rev-vdW-DF2": -2.66, "r²SCAN+rVV10": -2.85, "optB88-vdW": -2.71, "RPBE": -1.92}, {"member": "δ-Ni₂Si(100)", "rev-vdW-DF2": -3.2, "r²SCAN+rVV10": -3.49, "optB88-vdW": -3.13, "RPBE": -2.35}], "agreement": {"margin": 0.05, "all methods but RPBE": {"on_each_member's_sign": {"agree": 25, "disagree": 0}, "on_each_pair's_order": {"agree": 252, "disagree": 7, "too_close_to_tell": 41}}, "all methods": {"on_each_member's_sign": {"agree": 25, "disagree": 0}, "on_each_pair's_order": {"agree": 243, "disagree": 12, "too_close_to_tell": 45}}, "r²SCAN+rVV10 against rev-vdW-DF2": {"on_each_member's_sign": {"agree": 25, "disagree": 0}, "on_each_pair's_order": {"agree": 260, "disagree": 2, "too_close_to_tell": 38}, "mean_difference": -0.154, "mean_absolute_difference_as_percent_of_the_mean_size": 5.3, "mean_absolute_difference_in_changes_between_members_as_percent_of_their_mean_size": 24.2}, "optB88-vdW against rev-vdW-DF2": {"on_each_member's_sign": {"agree": 25, "disagree": 0}, "on_each_pair's_order": {"agree": 266, "disagree": 0, "too_close_to_tell": 34}, "mean_difference": -0.0276, "mean_absolute_difference_as_percent_of_the_mean_size": 1.3, "mean_absolute_difference_in_changes_between_members_as_percent_of_their_mean_size": 8.7}, "RPBE against rev-vdW-DF2": {"on_each_member's_sign": {"agree": 25, "disagree": 0}, "on_each_pair's_order": {"agree": 251, "disagree": 4, "too_close_to_tell": 45}, "mean_difference": 0.768, "mean_absolute_difference_as_percent_of_the_mean_size": 26.4, "mean_absolute_difference_in_changes_between_members_as_percent_of_their_mean_size": 26.1}}}]}